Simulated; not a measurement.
{"formula": "SrMg2PtGe", "space_group": "I4mm", "property": "orbital make-up of the electronic states", "method": {"name": "r²SCAN, with Löwdin's projections of the states", "program": "our DFT code", "known_error": "In our tests on 61 crystals, our DFT code and VASP agreed within 0.05 eV on a centre and 1 point on a share nine times in ten, but another choice of orbitals often changes a share by 10 to 60% of itself, and typically moves a centre by 0.1 eV, or by 0.3 for an early metal's d and 0.7 for a metal's p."}, "notes": ["Our DFT code projects the states on free atoms' orbitals, made orthogonal by Löwdin's method, and our own script averages over energy, so counts and shares are approximate.", "A shell's centre is the mean energy of the middle 80% of its filled states, over all its element's atoms, and its marks are the means around their 10% and 90% points. Its count includes its share of the bonds, so a formally empty shell has one too.", "Energies are from the Fermi level, and states are counted down to −12 eV, or −17 for Ge 4s and Ge 4p. A shell may have gaps between its marks, so its centre is a mean and needn't be a level. Weight in a distant band can pull a mark far out, and the centre too.", "Densities of states are of both spins, and are converged to about 5%, except beside narrow peaks and in dips. Those at the Fermi level are averaged over about 0.1 eV, so beside a steep edge they take in its tail.", "The rest of the states lies in shells that aren't named, such as most elements' outer s, or in no orbital, as between the atoms. Most metals' empty p shells aren't projected on, so their neighbours' counts and shares take in part of that weight.", "The empty d shell of Sr is projected on for the shares, and not for the counts.", "The d shell of Sr is wide enough to take in part of the neighbours' states, so its weight at the Fermi level can be too high.", "These states are calculated without spin–orbit coupling, which would split Pt 5d."], "structure": {"cell": {"a": 4.455, "c": 11.32}, "sites": [["Sr", "2a", 0, 0, 0], ["Mg", "4b", 0, 0.5, 0.2474], ["Pt", "2a", 0, 0, 0.3829], ["Ge", "2a", 0, 0, 0.6016]], "relaxed_in": "r²SCAN", "starting_structure": "a calculated one from the Open Quantum Materials Database"}, "values": {"filled_shells": {"Pt 5d": {"electrons_per_atom": 9.4, "centre_eV": -3.03, "lower_mark_eV": -3.7, "upper_mark_eV": -2.0}, "Ge 4s": {"electrons_per_atom": 1.7, "centre_eV": -8.22, "lower_mark_eV": -9.0, "upper_mark_eV": -3.3}, "Ge 4p": {"electrons_per_atom": 4.1, "centre_eV": -1.99, "lower_mark_eV": -4.3, "upper_mark_eV": -0.4}}, "states_at_the_fermi_level_per_eV_per_atom": 0.38, "mean_states_per_eV_per_atom_in_ranges_from_the_fermi_level": {"−1.5 to 0 eV": 0.48, "−0.3 to 0 eV": 0.45, "0 to 0.3 eV": 0.33, "0 to 1.5 eV": 0.33}, "shares_at_the_fermi_level_percent": {"Ge 4p": 36, "Sr 4d": 23, "Pt 5d": 10, "Ge 4s": 2, "the rest": 30}, "states_at_the_fermi_level_per_eV_per_atom_of_its_element": {"Sr 4d": 0.43, "Pt 5d": 0.2, "Ge 4s": 0.029, "Ge 4p": 0.68}}, "ground_state": {"method": "r²SCAN", "program": "our DFT code", "energy_above_hull_meV_per_atom": 50, "magnetic_order": "none"}, "notes_on_the_results": {"notes": ["Within 1.5 eV of the Fermi level the density of states, per eV and atom and averaged over about 0.1 eV, is highest (0.68) at −0.90 eV. It stays above half of that from −1.13 to +0.08 eV. Within 1.5 eV of the Fermi level it is lowest (0.27) at the upper end of that range."]}, "run_times": {"this_property": ["Our DFT code, r²SCAN single point with density of states, 2 runs (5 atoms, 9×9×9 k-mesh, 16×16×16 k-mesh for the density of states): 55 to 60 s each on 4 vCPUs (AMD EPYC).", "Of these, the runs added for the analysis of the shells (methods run: r²SCAN) used 3.7 vCPU-minutes.", "Of these, the runs added for the analysis of the Fermi level (methods run: r²SCAN) used 4.0 vCPU-minutes.", "A calculation may also rest on runs that weren't added for it."]}}